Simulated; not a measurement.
{"formula": "KTlMoCl6", "space_group": "P-31c", "property": "effective masses", "method": {"name": "r²SCAN+U+rVV10 without spin–orbit coupling or phonons, as the bare bands' conductivity masses, averaged over each edge's carriers at 300 K", "program": "The DFT code and BoltzTraP2 26.3.1"}, "notes": ["A carrier's mass is the harmonic mean over directions.", "The distance to the next band is the least at one k-point, among the states within 0.1 eV of the edge.", "Spin–orbit coupling on its heavy atoms can change the masses markedly.", "The moments are held in their order, which a real crystal may have lost at 300 K. Another order, even of nearly the same energy, can halve or double a heavy mass.", "Values are capped at 50 mₑ. A heavier mass is only rough, and the interpolation's noise can make it far too light.", "These masses can depend strongly on the U, and with the same U two codes differed by a quarter in one of our tests. Real carriers in such a crystal may hop as small polarons, which are left out.", "Coordinates of k are in the reciprocal axes of the conventional cell.", "The remaining notes are on the crystal's structure and ground state.", "r²SCAN+U+rVV10 can choose the wrong magnetic order, or give one to a crystal that really has none."], "caution": "Some of these results are doubtful; see the notes after them.", "values": {"electron_mass_mₑ": 8.2, "electron_masses_by_direction_mₑ": {"in the ab plane": 5.6, "along c": "over 50"}, "electron_density_of_states_mass_mₑ": 5.2, "effective_density_of_conduction_states_at_300_K_per_cm3": 3e+20, "conduction_bottom_at": "Γ", "distance_to_the_next_conduction_band_of_its_spin_eV": 1.16, "hole_mass_mₑ": 3.1, "hole_masses_by_direction_mₑ": {"in the ab plane": 2.6, "along c": 4.7}, "hole_density_of_states_mass_mₑ": 3.9, "effective_density_of_valence_states_at_300_K_per_cm3": 1.9e+20, "valence_top_at": "near k = (0.33, 0.33, 0.12)", "distance_to_the_next_valence_band_of_its_spin_eV": 0.12}, "structure": {"cell": {"a": 7.46, "c": 11.398}, "sites": [["K", "2c", "1/3", "2/3", 0.25], ["Tl", "2b", 0, 0, 0], ["Mo", "2d", "2/3", "1/3", 0.25], ["Cl", "12i", 0.0696, 0.4049, 0.6283]], "relaxed_in": "r²SCAN+U+rVV10 (U = 2.7 eV on Mo)", "starting_structure": "a calculated one from the Alexandria database"}, "ground_state": {"method": "r²SCAN+U+rVV10", "program": "dft", "energy_above_hull_meV_per_atom": 87, "magnetic_order": "antiferromagnetic", "kind_of_order_is_decided_in_this_method": false}, "notes_on_the_results": {"notes": ["Electrons, whose edge lies at Γ: 5.59 mₑ in the ab plane and 150 along c, with a harmonic mean of 8.24. Their density-of-states mass, with all bands and valleys, is 5.24 mₑ. At the edge's own wavevector, the next band of its spin lies 1.17 eV higher. Among the states within 0.1 eV of the edge, that vertical distance falls to about 1.16 eV.", "The remaining notes are on the crystal's structure and ground state.", "The magnetic order is undecided, since the lowest states are too close to rank with confidence. The spins lie 7.1 Å or more apart and hardly couple, so they would be paramagnetic at all but the lowest temperatures.", "The gap depends on the order: in r²SCAN+U+rVV10 and on the same k-points, another state, with a net moment of 2.0 μB per formula unit, has a gap that is 0.28 eV narrower.", "The gap in r²SCAN+U+rVV10 may be too narrow, but a U on Mo or W can also open a gap in a crystal that is really a metal."], "on_the_method": {"known_error": "We have no test on magnets or on bands as narrow as its electrons' and holes', whose masses depend strongly on the functional and the U, and whose real carriers often hop as small polarons."}}, "run_times": {"this_property": ["r²SCAN+U+rVV10 single point with band energies, 6 runs (18 atoms, 81 k-points, spin-polarised): from 13 s (bands at 24 k-points) to 3.6 min (bands at 320 k-points) on 16 vCPUs, summing to 9.3 min.", "BoltzTraP2, band interpolation and Boltzmann transport (18 atoms, 10 bands, 117 irreducible k-points): 4 s on 4 vCPUs (AMD EPYC).", "Together these used 2.5 vCPU-hours."]}}